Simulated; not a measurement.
{"formula": "Ni2NbGa", "space_group": "P6_3/mmc", "property": "Bader charges", "method": {"name": "r²SCAN, with Bader's analysis of the density", "program": "our DFT code", "known_error": "In our tests on over 100 crystals, our DFT code's and VASP's mean charges of an element differed by 0.01 e in the median, and by about 0.3 e at most, in perchlorates, where our DFT code's match a calculation with all the electrons."}, "notes": ["A Bader charge is not an oxidation state: in a salt it's usually smaller, and in an alloy it also counts how the atoms share the space.", "Our own script averages the atoms' charges, and gives any maximum of the density on a bond between two like atoms of a non-metal or metalloid to those atoms.", "Electrons between the atoms, as in an electride, count as an atom's unless the density has a maximum there."], "caution": "The crystal's structure or ground state is in some doubt; see the notes after the results.", "values": {"mean_charges_e": {"Ni": -0.71, "Nb": 1.29, "Ga": 0.12}, "mean_basin_volumes_Å3": {"Ni": 13.2, "Nb": 13.8, "Ga": 13.3}}, "structure": {"cell": {"a": 4.011, "c": 7.677}, "sites": [["Ni", "4f", "1/3", "2/3", 0.587], ["Nb", "2c", "1/3", "2/3", 0.25], ["Ga", "2a", 0, 0, 0]], "relaxed_in": "r²SCAN", "starting_structure": "a calculated one from the Alexandria database"}, "ground_state": {"method": "r²SCAN", "program": "our DFT code", "energy_above_hull_meV_per_atom": 0, "magnetic_order": "ferromagnetic", "kind_of_order_is_decided_in_this_method": false}, "notes_on_the_results": {"notes": ["The remaining notes are on the crystal's structure and ground state.", "The magnetic order is undecided, since the lowest states are too close to rank with confidence. DFT often gives a metal weak moments that the real one lacks, so this one's may not be real."]}, "run_times": {"this_property": ["Our DFT code, r²SCAN single point with Bader charges (8 atoms, 1,008 k-points, spin-polarised): 85 s on 4 vCPUs (AMD EPYC)."]}}